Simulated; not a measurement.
{"formula": "Ag5V12O32", "space_group": "Cm", "property": "Bader charges", "method": {"name": "r²SCAN+U (U = 1 eV on V), with Bader's analysis of the density", "program": "our DFT code", "known_error": "In our tests on over 100 crystals, our DFT code's and VASP's mean charges of an element differed by 0.01 e in the median, and by about 0.3 e at most, in perchlorates, where our DFT code's match a calculation with all the electrons."}, "notes": ["Sites are numbered by element in the order of the structure's list, and are given only where an element's atoms differ by 0.05 e or more.", "A Bader charge is not an oxidation state: in a salt it's usually smaller, and in an alloy it also counts how the atoms share the space.", "Our own script averages the atoms' charges, and gives any maximum of the density on a bond between two like atoms of a non-metal or metalloid to those atoms.", "Electrons between the atoms, as in an electride, count as an atom's unless the density has a maximum there.", "The remaining notes are on the crystal's structure and ground state.", "r²SCAN+U can choose the wrong magnetic order, or give one to a crystal that really has none."], "caution": "The crystal's structure or ground state is in some doubt; see the notes after the results.", "structure": {"cell": {"a": 14.934, "b": 7.168, "c": 12.103, "beta": 107.42}, "sites": [["Ag", "2a", 0, 0, 0], ["Ag", "2a", 0.1428, 0, 0.3435], ["Ag", "2a", 0.5025, 0, 0.0018], ["Ag", "4b", 0.3197, 0.2518, 0.6421], ["V", "2a", 0.249, 0, 0.8602], ["V", "2a", 0.2798, 0, 0.1269], ["V", "2a", 0.3622, 0, 0.4049], ["V", "2a", 0.7496, 0, 0.8622], ["V", "2a", 0.7786, 0, 0.131], ["V", "2a", 0.8573, 0, 0.4027], ["V", "4b", 0.0407, 0.2494, 0.5146], ["V", "4b", 0.0715, 0.2502, 0.7821], ["V", "4b", 0.4602, 0.2493, 0.2378], ["O", "2a", 0.0028, 0, 0.4942], ["O", "2a", 0.1103, 0, 0.7825], ["O", "2a", 0.1715, 0, 0.0525], ["O", "2a", 0.2648, 0, 0.2789], ["O", "2a", 0.3079, 0, 0.7665], ["O", "2a", 0.3153, 0, 0.5108], ["O", "2a", 0.331, 0, 0.9946], ["O", "2a", 0.4296, 0, 0.2489], ["O", "2a", 0.5026, 0, 0.4925], ["O", "2a", 0.6105, 0, 0.7834], ["O", "2a", 0.6717, 0, 0.0511], ["O", "2a", 0.7623, 0, 0.279], ["O", "2a", 0.8086, 0, 0.7685], ["O", "2a", 0.8134, 0, 0.5105], ["O", "2a", 0.8312, 0, 0.9957], ["O", "2a", 0.9294, 0, 0.2479], ["O", "4b", 0.0057, 0.2501, 0.1316], ["O", "4b", 0.0125, 0.2498, 0.8756], ["O", "4b", 0.0579, 0.248, 0.3635], ["O", "4b", 0.1488, 0.2479, 0.5904], ["O", "4b", 0.2101, 0.2496, 0.86], ["O", "4b", 0.3183, 0.2501, 0.1493], ["O", "4b", 0.3917, 0.2503, 0.3951], ["O", "4b", 0.4896, 0.249, 0.6478]], "relaxed_in": "r²SCAN+U (U = 1 eV on V)", "starting_structure": "a calculated one from the Materials Project"}, "values": {"mean_charges_e": {"Ag": 0.85, "V": 2.31, "O": -1.0}, "charges_of_unlike_sites_e": {"Ag1": 0.87, "Ag2": 0.77, "Ag3": 0.88, "Ag4": 0.87, "O1": -1.1, "O2": -1.14, "O3": -0.82, "O4": -1.03, "O5": -0.88, "O6": -0.89, "O7": -1.01, "O8": -1.17, "O9": -1.1, "O10": -1.14, "O11": -0.82, "O12": -0.96, "O13": -0.89, "O14": -0.86, "O15": -1.0, "O16": -1.18, "O17": -0.87, "O18": -0.88, "O19": -1.01, "O20": -0.83, "O21": -1.14, "O22": -1.09, "O23": -1.17, "O24": -1.01}, "mean_basin_volumes_Å3": {"Ag": 18.7, "V": 6.7, "O": 13.7}}, "ground_state": {"method": "r²SCAN+U", "program": "our DFT code", "energy_above_hull_meV_per_atom": 1, "magnetic_order": "ferromagnetic", "kind_of_order_is_decided_in_this_method": false}, "notes_on_the_results": {"notes": ["The remaining notes are on the crystal's structure and ground state.", "The magnetic order is undecided, since the lowest states are too close to rank with confidence.", "The ground state's Fermi level lies about 0.3 eV above a gap of about 0.8 eV, with 1 electron between them for every 49 atoms.", "The crystal comes out as a metal with its U, which suits insulators: a U favours moments, and an order of charges or orbitals that would open a gap can be missed."]}, "run_times": {"this_property": ["Our DFT code, r²SCAN+U single point with Bader charges (49 atoms, 160 k-points, spin-polarised): 11 min on 16 vCPUs (AMD EPYC)."]}}